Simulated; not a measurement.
{"formula": "Cu6SnWSe8", "space_group": "F-43m", "property": "surface energy and band edges", "of": {"face": "(1 0 0)", "terminations": ["half a plane of Cu2Sn, with 4 Se at 1.49 Å beneath it as cut", "half a plane of Cu2Sn, with 4 Se at 1.49 Å beneath it as cut"]}, "method": {"name": "r²SCAN on a slab, with HSE06 for the band edges that are marked so", "program": "dft", "known_error": "In our tests on ten faces, ionisation energies were on average 0.4 eV off in HSE06 and 0.8 in r²SCAN, and up to 1.1 and 1.7 too low (MgO), and seven faces' affinities 0.3 and 0.4 eV off on average, and up to 0.9 and 1.2; the surface energy is untested."}, "notes": ["The band edges given are the crystal's own.", "The surface stress is rough: in our test on one face of a metal, it went from 0.8 to 1.9 N/m with the mesh and the thickness.", "The cut leaves half of one plane on each side, and a face that ends in a whole plane can have very different values.", "The slab's two sides end in the same planes, but their atoms may lie differently, so its energy and stress are their means, and any pair of numbers has one for each.", "The slab is bare and stoichiometric. A learned potential (PET-OMat) chose its cut and starting positions, from which r²SCAN relaxed it, with its middle held. A reconstruction may have been missed.", "The values leave out spin–orbit coupling.", "The remaining notes are on the crystal's structure and ground state.", "r²SCAN puts Cu's and Ag's filled d levels too high, so such a compound's gap is typically 0.6 to 1.1 eV too narrow, and can close."], "caution": "Some of these results are doubtful; see the notes after them.", "values": {"mean_surface_energy_J_per_m2": 0.49, "ionisation_energy_eV": [5.11, 5.2], "electron_affinity_eV": [4.74, 4.83], "ionisation_energy_hse06_eV": [5.55, 5.67], "electron_affinity_hse06_eV": [4.49, 4.61], "work_function_eV": [5.03, 5.12], "mean_tensile_surface_stress_averaged_over_directions_N_per_m": 0.4, "outer_atoms_move_out_from_slab_middle_A": [{"Cu": -1.83, "Sn": -0.36}, {"Sn": -0.27, "Cu": {"least": -1.92, "greatest": -1.7}}]}, "structure": {"cell": {"a": 11.293}, "sites": [["Cu", "24f", 0.2468, 0, 0], ["Sn", "4c", 0.25, 0.25, 0.25], ["W", "4a", 0, 0, 0], ["Se", "16e", 0.3816, 0.3816, 0.3816], ["Se", "16e", 0.8775, 0.8775, 0.8775]], "relaxed_in": "r²SCAN", "starting_structure": "a calculated one from the Open Quantum Materials Database", "slab": {"atoms": 96, "thickness_A": 16.9, "surface_cell": {"a": 7.99, "b": 15.97, "gamma": 90.0}}}, "ground_state": {"method": "r²SCAN", "program": "dft", "energy_above_hull_meV_per_atom": 0, "magnetic_order": "none"}, "notes_on_the_results": {"notes": ["Relaxing forms new Cu–Cu bonds of 2.47 Å.", "It moves Cu atoms by up to 2.0 Å, so the values are of a face that has rearranged, and may no longer end as it was cut.", "The slab has no gap, because its faces have states of their own or charge passes between them. Moments or a larger reconstruction could open a gap and lower the energy.", "HSE06 was run on a mesh that is coarse for a slab with no gap, so its band edges are less sure.", "The cut breaks 6.3 Cu–Se (2.41 Å) and 3.1 Sn–Se (2.57 Å) bonds per nm², besides 3.1 Cu–W (2.79 Å) contacts, for the two new faces together.", "The remaining notes are on the crystal's structure and ground state.", "The ground state's band edges weren't searched for again with spin–orbit coupling, so its gap with that may be too wide."]}, "run_times": {"this_property": ["The learned potential PET-OMat, first guess at the structure, which DFT may not use (16 atoms): 11 s on 4 vCPUs (AMD EPYC).", "The learned potential PET-OMat, screening and relaxations of candidate slabs, 5 runs (at most 128 atoms): from 88 s (1 face) to 4.2 min (7 faces) on 16 vCPUs, summing to 12 min.", "r²SCAN relaxation in a fixed cell, 5 runs (cell with vacuum): from 34 s (48 atoms, 6 k-points, 6 steps) to 5.2 min (64 atoms, 15 k-points, 5 steps) on 16 vCPUs, summing to 17 min.", "r²SCAN single point, 21 runs: from 14 s (16 atoms, 104 k-points) to 14 min (96 atoms, 28 k-points, cell with vacuum) on 16 vCPUs, summing to 77 min.", "r²SCAN single point, 4 runs (16 atoms): from 52 s (96 k-points) to 4.5 min (490 k-points) on 4 vCPUs (Intel Xeon), summing to 9.2 min.", "r²SCAN single point with band energies (80 atoms, 12 k-points, bands at 14 k-points, cell with vacuum): 2.1 min on 16 vCPUs (AMD EPYC).", "r²SCAN single point with band energies (16 atoms, 4×4×4 k-mesh, bands at 1 k-point): 17 s on 4 vCPUs (Intel Xeon).", "HSE06 single point (16 atoms, 4×4×4 k-mesh): 47 s on 16 vCPUs (AMD EPYC).", "HSE06 single point, 2 runs (6 k-points, cell with vacuum): 7.3 min (48 atoms) and 20 min (64 atoms) on 16 vCPUs (Intel Xeon).", "Together these used 37 vCPU-hours.", "These runs were for 6 cuts of its faces together."]}}